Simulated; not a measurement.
{"formula": "Sr2Ir3AuSn4", "space_group": "P-4m2", "property": "orbital make-up of the electronic states", "method": {"name": "r²SCAN, with Löwdin's projections of the states", "program": "our DFT code", "known_error": "In our tests on 61 crystals, our DFT code and VASP agreed within 0.05 eV on a centre and 1 point on a share nine times in ten, but another choice of orbitals often changes a share by 10 to 60% of itself, and typically moves a centre by 0.1 eV, or by 0.3 for an early metal's d and 0.7 for a metal's p."}, "notes": ["Our DFT code projects the states on free atoms' orbitals, made orthogonal by Löwdin's method, and our own script averages over energy, so counts and shares are approximate.", "A shell's centre is the mean energy of the middle 80% of its filled states, over all its element's atoms, and its marks are the means around their 10% and 90% points. Its count includes its share of the bonds, so a formally empty shell has one too.", "Energies are from the Fermi level, and states are counted down to −12 eV, or −17 for Sn 5s and Sn 5p. A shell may have gaps between its marks, so its centre is a mean and needn't be a level. Weight in a distant band can pull a mark far out, and the centre too.", "Densities of states are of both spins, and are converged to about 5%, except beside narrow peaks and in dips. Those at the Fermi level are averaged over about 0.1 eV, so beside a steep edge they take in its tail.", "The rest of the states lies in shells that aren't named, such as most elements' outer s, or in no orbital, as between the atoms. Most metals' empty p shells aren't projected on, so their neighbours' counts and shares take in part of that weight.", "The empty d shell of Sr is projected on for the shares, and not for the counts.", "The d shell of Sr is wide enough to take in part of the neighbours' states, so its weight at the Fermi level can be too high.", "These states are calculated without spin–orbit coupling, which would split Au 5d, Ir 5d and Sn 5p."], "structure": {"cell": {"a": 4.625, "c": 10.736}, "sites": [["Sr", "2g", 0, 0.5, 0.2482], ["Ir", "1a", 0, 0, 0], ["Ir", "2g", 0, 0.5, 0.6257], ["Au", "1b", 0.5, 0.5, 0], ["Sn", "1c", 0.5, 0.5, 0.5], ["Sn", "1d", 0, 0, 0.5], ["Sn", "2g", 0, 0.5, 0.8689]], "relaxed_in": "r²SCAN", "starting_structure": "a calculated one from the Alexandria database"}, "values": {"filled_shells": {"Ir 5d": {"electrons_per_atom": 8.3, "centre_eV": -2.35, "lower_mark_eV": -4.2, "upper_mark_eV": -0.9}, "Au 5d": {"electrons_per_atom": 9.7, "centre_eV": -5.24, "lower_mark_eV": -6.1, "upper_mark_eV": -3.6}, "Sn 5s": {"electrons_per_atom": 1.5, "centre_eV": -7.88, "lower_mark_eV": -9.7, "upper_mark_eV": -2.9}, "Sn 5p": {"electrons_per_atom": 2.9, "centre_eV": -3.35, "lower_mark_eV": -6.2, "upper_mark_eV": -0.6}}, "states_at_the_fermi_level_per_eV_per_atom": 0.61, "mean_states_per_eV_per_atom_in_ranges_from_the_fermi_level": {"−1.5 to 0 eV": 0.56, "−0.3 to 0 eV": 0.63, "0 to 0.3 eV": 0.59, "0 to 1.5 eV": 0.44}, "shares_at_the_fermi_level_percent": {"Ir 5d": 38, "Sn 5p": 31, "Sr 4d": 16, "Sn 5s": 4, "Au 5d": 2, "the rest": 9}, "states_at_the_fermi_level_per_eV_per_atom_of_its_element": {"Sr 4d": 0.5, "Ir 5d": 0.78, "Au 5d": 0.12, "Sn 5s": 0.057, "Sn 5p": 0.47}}, "ground_state": {"method": "r²SCAN", "program": "our DFT code", "energy_above_hull_meV_per_atom": 67, "magnetic_order": "none"}, "notes_on_the_results": {"notes": ["Within 1.5 eV of the Fermi level the density of states, per eV and atom and averaged over about 0.1 eV, is highest (0.70) at the lower end of that range. Within 1.5 eV of the Fermi level it is lowest (0.33) at the upper end of that range."]}, "run_times": {"this_property": ["Our DFT code, r²SCAN single point with density of states, 2 runs (10 atoms, 256 k-points, 1,176-point k-mesh for the density of states): 29 to 30 s each on 16 vCPUs (AMD EPYC).", "Of these, the runs added for the analysis of the shells used 8.0 vCPU-minutes.", "Of these, the runs added for the analysis of the Fermi level used 7.7 vCPU-minutes."]}}